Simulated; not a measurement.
{"formula": "K3La2PmTe6", "space_group": "C2/m", "property": "effective masses", "method": {"name": "r²SCAN+rVV10 without spin–orbit coupling or phonons, as the bare bands' conductivity masses, averaged over each edge's carriers at 300 K", "program": "Our DFT code and BoltzTraP2 26.3.1", "known_error": "We have no test with 4f electrons in the core, and in our tests against HSE06 with spin–orbit coupling, r²SCAN's mean masses were 8% off for the electrons of 12 semiconductors and 13% off for the holes of nine, which were mostly too light."}, "notes": ["A carrier's mass is the harmonic mean over directions.", "The distance to the next band is the least at one k-point, among the states within 0.1 eV of the edge.", "Spin–orbit coupling on its heavy atoms can change the masses markedly.", "Real 4f levels, which are left out, can lie within the gap, and then take the place of a band edge.", "Coordinates of k are in the reciprocal axes of the conventional cell.", "The remaining notes are on the crystal's structure and ground state.", "Pm is calculated as trivalent, with its 4f electrons held in the core, so their moment and levels are left out. Its PAW file is pslibrary's, regenerated with an added f projector that was set by agreement with VASP.", "The gap in r²SCAN+rVV10 is typically 20 to 30% too narrow, by our tests.", "With spin–orbit coupling a gap in r²SCAN+rVV10 is usually too narrow, so it needn't be nearer the real one than the gap without.", "The ground state's values with spin–orbit coupling are our DFT code's without it, plus the changes that VASP finds in r²SCAN, since our DFT code can't add it with our PAW files that hold 4f electrons in the core."], "caution": "The crystal's structure or ground state is in some doubt; see the notes after the results.", "values": {"electron_mass_mₑ": 0.55, "electron_masses_by_direction_mₑ": {"along b": 0.5, "along a": 0.51, "normal to the ab plane": 0.68}, "electron_density_of_states_mass_mₑ": 1.4, "effective_density_of_conduction_states_at_300_K_per_cm3": 4.1e+19, "conduction_bottom_at": "zone-boundary point k = (0, 1, 0)", "distance_to_the_next_conduction_band_eV": 0.23, "hole_mass_mₑ": 0.72, "hole_masses_by_direction_mₑ": {"along b": 0.54, "along a": 0.54, "normal to the ab plane": 2.3}, "hole_density_of_states_mass_mₑ": 1.3, "effective_density_of_valence_states_at_300_K_per_cm3": 3.6e+19, "valence_top_at": "Γ", "distance_to_the_next_valence_band_eV": 0.0}, "structure": {"cell": {"a": 8.04, "b": 13.926, "c": 8.52, "beta": 108.34}, "sites": [["K", "2a", 0, 0, 0], ["K", "4g", 0, 0.3319, 0], ["La", "4h", 0, 0.1665, 0.5], ["Pm", "2d", 0, 0.5, 0.5], ["Te", "4i", 0.2456, 0, 0.7197], ["Te", "8j", 0.2369, 0.3361, 0.7193]], "relaxed_in": "r²SCAN+rVV10", "starting_structure": "a calculated one from the Alexandria database"}, "ground_state": {"method": "r²SCAN+rVV10", "program": "our DFT code", "energy_above_hull_meV_per_atom": 1, "magnetic_order_without_4f_moments": "none"}, "notes_on_the_results": {"notes": ["Two bands meet at the valence top, to within 5 meV.", "The remaining notes are on the crystal's structure and ground state.", "The ground state's band edges weren't searched for again with spin–orbit coupling, so its gap with that may be too wide."]}, "run_times": {"this_property": ["Our DFT code, r²SCAN+rVV10 single point with band energies, 6 runs (12 atoms, 3×3×3 k-mesh): from 12 s (bands at 39 k-points) to 46 s (bands at 320 k-points) on 16 vCPUs (Intel Xeon), summing to 2.7 min.", "BoltzTraP2, band interpolation and Boltzmann transport (12 atoms, 6 bands, 724 irreducible k-points): 31 s on 4 vCPUs (AMD EPYC).", "Together these used 46 vCPU-minutes."]}}